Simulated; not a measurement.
{"formula": "Sr4BiS2", "space_group": "Cmcm", "property": "Bader charges", "method": {"name": "r²SCAN+rVV10, with Bader's analysis of the density", "program": "our DFT code", "known_error": "In our tests on over 100 crystals, our DFT code's and VASP's mean charges of an element differed by 0.01 e in the median, and by about 0.3 e at most, in perchlorates, where our DFT code's match a calculation with all the electrons."}, "notes": ["Sites are numbered by element in the order of the structure's list, and are given only where an element's atoms differ by 0.05 e or more.", "A Bader charge is not an oxidation state: in a salt it's usually smaller, and in an alloy it also counts how the atoms share the space.", "Our own script averages the atoms' charges, and gives any maximum of the density on a bond between two like atoms of a non-metal or metalloid to those atoms.", "The values leave out spin–orbit coupling.", "The remaining notes are on the crystal's structure and ground state.", "Without spin–orbit coupling, the gap in r²SCAN+rVV10 of a compound of Pb, Bi or Po can be far wider than the real one, as it is in PbTe and Bi₂Te₃.", "r²SCAN+rVV10 can choose the wrong magnetic order, or give one to a crystal that really has none."], "caution": "The crystal's structure or ground state is in some doubt; see the notes after the results.", "structure": {"cell": {"a": 4.479, "b": 14.139, "c": 14.53}, "sites": [["Sr", "4a", 0, 0, 0], ["Sr", "4c", 0, 0.4372, 0.25], ["Sr", "8f", 0, 0.2665, 0.6197], ["Bi", "4c", 0, 0.1121, 0.25], ["S", "8f", 0, 0.3671, 0.0554]], "relaxed_in": "r²SCAN+rVV10", "starting_structure": "a calculated one from the Alexandria database"}, "values": {"mean_charges_e": {"Sr": 1.38, "Bi": -2.02, "S": -1.58}, "charges_of_unlike_sites_e": {"Sr1": 1.5, "Sr2": 1.31, "Sr3": 1.35}, "mean_basin_volumes_Å3": {"Sr": 22.0, "Bi": 61.0, "S": 37.3}, "electrons_outside_the_atoms_per_formula_unit": 0.33}, "ground_state": {"method": "r²SCAN+rVV10", "program": "our DFT code", "energy_above_hull_meV_per_atom": 68, "magnetic_order": "antiferromagnetic"}, "notes_on_the_results": {"notes": ["The density has maxima away from the nuclei, whose 0.33 electrons per formula unit belong to no atom.", "The basins leave out 3% of the cell, where the density is under 0.001 electrons per bohr³ or belongs to no atom.", "The remaining notes are on the crystal's structure and ground state.", "The ground state's band edges weren't searched for again with spin–orbit coupling, so its gap with that may be too wide."]}, "run_times": {"this_property": ["Our DFT code, r²SCAN+rVV10 single point with Bader charges (28 atoms, 96 k-points, spin-polarised): 1.9 min on 16 vCPUs (AMD EPYC)."]}}